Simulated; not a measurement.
{"material": "amorphous SiO₂/largely crystalline HfO₂ with an oxide layer of 50% Eu and 50% La", "family": "dipole layers between amorphous silica and largely crystalline hafnia", "design": {"dopant": "La", "codopant": "Eu", "share": 50}, "added_cations_1e14_per_cm2": {"Eu": 3.63, "La": 3.63}, "method": "Learned potentials made this structure. NEP89 quenched the two films, and PET-MAD relaxed them, and then, with every mass set to 25 u, melted the middle of the stack at 5000 K, held it at 3200 K for 4.5 ps, cooled it to 1400 K in 9 ps and then to 100 K, and relaxed it. r²SCAN in VASP at 420 eV (PAW, Γ point, dipole correction) then relaxed it for up to 12 steps, towards 0.12 eV/Å. Atoms tagged 0 stayed where the potentials put them, and those tagged 2 moved as one body. A threshold shift is the vacuum step of a blank, which is the same stack with a layer of HfO₂, less this stack's. The learned potential is poor for open 4f shells, so it melted Y in place of Eu, and only the DFT relaxation tells the two apart. There Eu is trivalent, with its 4f electrons held in the core, so their levels are left out of the gap. Our DFT code has no PAW file of Eu, Gd or Yb with 4f in the core, so VASP calculated these cells. The undoped ones are our DFT code's.", "check_against_measurements": "This method missed its check: for six elements, differences between mean shifts were 0.32 V off, where 0.25 was allowed and predicting no change gives 0.44. That supports a large change's direction, and not its size. The other quantities are unchecked. No measured shift was compared for Eu.", "limits": "There is no silicon channel, gate metal or fixed charge, and the layer was put at the interface by hand. The potentials have no explicit long-range electrostatics. PET-MAD's energies favour large dipoles more than r²SCAN's do, so it probably exaggerates differences between layers. The slab's free faces can set its gap. The melt's height is fixed by an assumed volume for each oxide, which the added thickness mostly repeats.", "note": "This is one small glass. Its step scatters from glass to glass by 0.6 to 1.2 V, depending on the layer, so only the mean of many is a prediction. A state's shares are of its weight inside VASP's PAW spheres, and another division would give other shares.", "zero_of_the_shifts": "The blank only adds HfO₂ to HfO₂, which should shift nothing, yet its vacuum step lies 0.26 ± 0.05 V from that of the stack with no layer, for an unknown cause. So the zero of these shifts is unsure by about that much, and those from the blank were mostly more negative than the measured ones.", "threshold_shift_of_all_cells_V": {"mean": -0.536, "standard_error": 0.068, "cells": 127, "mean_from_the_stack_with_no_layer": -0.275}, "r2SCAN": {"vacuum_step_hafnia_less_silica_eV": -1.02, "slab_gap_eV": 3.705, "highest_filled_state_shares": {"O": 0.79, "Si": 0.0, "Hf": 0.04, "La": 0.01, "Eu": 0.17}, "lowest_empty_state_shares": {"O": 0.14, "Si": 0.0, "Hf": 0.86, "La": 0.0, "Eu": 0.0}, "threshold_shift_V": -0.408, "largest_force_left_eV_per_angstrom": 1.075, "dopants": {"Eu": {"effective_coordination_number": 5.48, "oxygen_bond_angstrom": 2.301, "share_of_its_oxygens_on_Si": 0.18, "share_of_its_oxygens_on_Hf": 0.73}, "La": {"effective_coordination_number": 4.77, "oxygen_bond_angstrom": 2.413, "share_of_its_oxygens_on_Si": 0.47, "share_of_its_oxygens_on_Hf": 0.47}}, "Si_O_Si_bridges": 43, "oxygens_on_one_Si": 9, "O_O_bonds": 0}, "structure_from_the_learned_potentials": {"cell_angstrom": [10.5, 10.5, 29.0], "elements": "O Si Si Si O O O Si O O O Si Si O Si O Si Si Si O Si O O Si O O O Si Si O O O O O Si O O Si O O Si O O O O Si O O Si O O O O Si O Si O O O Si Si O O Si O O O O O O O O O O O O O O O Hf O O O Hf O O O Hf O O Hf O Hf O O O O Hf O O O Hf O O Hf O O Hf Hf Hf O O O Hf O Hf O O O O O Hf Hf Hf Hf O O O Hf Hf O O Hf O O O Hf Hf Hf O Hf O O O La O Eu O O La La O O O O O O Eu Eu O O Eu O La", "tags": "00111100000110111001000110100110001110100111110011010100111110001101111012212111111212121221211121122221122121122121221212122111122212221121222111111111111111111111", "positions_angstrom": [[3.377, 3.662, 5.701], [4.443, 4.417, 6.685], [7.146, 6.536, 8.88], [6.08, 4.768, 11.313], [9.729, 6.39, 14.13], [1.663, 3.085, 12.322], [4.053, 10.207, 8.15], [3.452, 9.07, 7.147], [10.32, 10.194, 5.515], [0.429, 7.787, 6.798], [9.6, 4.135, 7.013], [2.692, 1.928, 11.682], [5.03, 10.398, 9.404], [0.727, 4.237, 5.057], [2.756, 3.463, 13.53], [4.811, 4.036, 10.693], [1.797, 6.43, 10.846], [1.226, 7.245, 8.146], [0.24, 4.218, 8.131], [3.09, 7.006, 11.665], [5.361, 7.169, 6.629], [0.87, 9.965, 7.97], [9.397, 2.346, 5.024], [10.012, 7.166, 12.741], [0.243, 1.376, 9.995], [4.699, 8.564, 6.243], [6.541, 0.012, 8.928], [9.644, 3.925, 5.426], [10.428, 0.563, 8.645], [2.963, 2.434, 10.124], [9.107, 10.154, 8.884], [4.219, 6.012, 6.562], [7.773, 5.666, 7.657], [6.551, 6.678, 5.637], [9.606, 2.491, 10.46], [5.527, 5.783, 12.459], [10.077, 3.785, 9.568], [0.819, 9.331, 6.47], [4.326, 7.449, 13.916], [2.749, 7.837, 7.985], [1.814, 3.294, 5.904], [8.037, 7.688, 9.57], [3.849, 2.364, 12.859], [2.226, 0.433, 11.915], [8.395, 3.437, 14.413], [4.003, 6.322, 12.848], [6.019, 4.172, 6.292], [0.948, 5.666, 8.243], [7.6, 8.225, 11.075], [6.034, 8.26, 11.317], [9.992, 1.498, 7.391], [0.56, 6.239, 11.881], [1.41, 1.772, 5.494], [3.528, 3.914, 9.742], [2.364, 9.515, 6.019], [7.235, 5.285, 6.147], [0.016, 8.666, 13.074], [9.359, 2.601, 12.053], [1.147, 7.506, 9.775], [7.922, 0.231, 9.786], [7.983, 2.776, 12.996], [4.112, 3.984, 8.21], [5.928, 7.349, 8.157], [10.37, 1.303, 5.81], [6.788, 5.504, 10.065], [7.984, 9.868, 11.166], [1.483, 3.366, 7.502], [8.525, 7.316, 12.055], [4.685, 0.282, 10.84], [8.172, 1.83, 9.958], [2.442, 5.068, 10.155], [8.346, 4.826, 5.031], [1.982, 3.79, 19.293], [3.432, 5.43, 22.158], [10.431, 0.179, 22.155], [8.689, 1.86, 20.073], [6.931, 7.957, 21.968], [5.219, 1.453, 20.345], [2.2, 3.134, 14.97], [3.464, 7.931, 19.688], [5.992, 4.334, 16.155], [1.651, 1.47, 20.302], [10.107, 4.664, 19.271], [10.432, 3.956, 23.544], [0.043, 7.099, 18.225], [8.68, 2.662, 23.916], [7.402, 4.478, 18.913], [1.682, 1.292, 22.438], [7.232, 9.836, 18.768], [5.181, 7.914, 23.924], [3.432, 3.954, 23.541], [8.55, 1.244, 16.337], [5.184, 1.291, 22.438], [1.623, 6.724, 20.322], [0.056, 1.861, 18.038], [4.992, 9.259, 19.741], [3.43, 2.703, 21.955], [8.639, 0.686, 18.229], [1.88, 9.21, 19.86], [1.686, 5.102, 23.975], [3.432, 0.176, 22.152], [8.682, 6.548, 22.455], [1.681, 2.662, 23.909], [6.718, 1.823, 18.169], [1.475, 5.538, 18.461], [8.682, 10.358, 23.972], [10.433, 5.432, 22.163], [6.716, 8.18, 19.875], [10.431, 9.211, 23.551], [10.446, 6.984, 15.927], [5.22, 7.072, 16.329], [5.182, 2.661, 23.91], [10.424, 2.707, 21.957], [8.66, 5.935, 18.458], [5.182, 5.101, 23.974], [0.095, 8.227, 19.903], [10.423, 7.958, 21.969], [8.679, 7.915, 23.93], [9.512, 8.682, 16.118], [6.93, 2.705, 21.956], [6.95, 7.026, 18.331], [8.681, 1.295, 22.441], [6.692, 2.911, 19.831], [5.184, 6.543, 22.452], [6.933, 3.954, 23.543], [10.051, 9.867, 18.9], [5.168, 6.799, 20.334], [3.552, 1.387, 18.247], [5.241, 0.179, 18.149], [3.432, 9.21, 23.547], [6.934, 5.43, 22.16], [1.683, 10.357, 23.969], [0.114, 2.821, 19.788], [5.181, 10.357, 23.97], [1.679, 7.915, 23.922], [8.684, 5.103, 23.976], [3.681, 8.252, 15.846], [3.493, 2.566, 19.843], [6.932, 9.209, 23.55], [4.911, 3.895, 19.461], [1.682, 6.544, 22.452], [6.933, 0.177, 22.155], [3.43, 7.955, 21.967], [8.712, 7.204, 20.256], [6.882, 6.422, 14.842], [0.887, 5.156, 16.646], [1.643, 9.973, 13.725], [8.695, 5.905, 16.516], [7.179, 1.428, 13.479], [0.027, 2.921, 15.574], [5.364, 9.825, 13.048], [5.666, 0.339, 16.283], [6.956, 8.664, 14.174], [3.604, 9.833, 14.644], [3.497, 9.245, 17.69], [3.24, 5.012, 13.408], [0.356, 0.787, 14.756], [6.658, 2.309, 15.783], [1.689, 0.153, 18.277], [7.074, 3.774, 12.075], [1.778, 7.825, 15.561], [5.38, 5.49, 17.878], [3.271, 6.46, 18.261], [8.786, 10.043, 14.535]]}, "structure_after_r2SCAN": {"cell_angstrom": [10.5, 10.5, 29.0], "elements": "O Si Si Si O O O Si O O O Si Si O Si O Si Si Si O Si O O Si O O O Si Si O O O O O Si O O Si O O Si O O O O Si O O Si O O O O Si O Si O O O Si Si O O Si O O O O O O O O O O O O O O O Hf O O O Hf O O O Hf O O Hf O Hf O O O O Hf O O O Hf O O Hf O O Hf Hf Hf O O O Hf O Hf O O O O O Hf Hf Hf Hf O O O Hf Hf O O Hf O O O Hf Hf Hf O Hf O O O La O Eu O O La La O O O O O O Eu Eu O O Eu O La", "tags": "00111100000110111001000110100110001110100111110011010100111110001101111012212111111212121221211121122221122121122121221212122111122212221121222111111111111111111111", "positions_angstrom": [[3.377, 3.662, 5.701], [4.443, 4.417, 6.685], [7.189, 6.602, 8.863], [6.118, 4.927, 11.315], [9.855, 6.476, 14.061], [1.675, 3.397, 12.527], [4.053, 10.207, 8.15], [3.452, 9.07, 7.147], [10.32, 10.194, 5.515], [0.429, 7.787, 6.798], [9.6, 4.135, 7.013], [2.7, 2.241, 11.866], [5.022, 10.476, 9.393], [0.727, 4.237, 5.057], [2.831, 3.835, 13.647], [4.87, 4.19, 10.663], [1.86, 6.587, 10.815], [1.226, 7.245, 8.146], [0.24, 4.218, 8.131], [3.164, 7.19, 11.565], [5.361, 7.169, 6.629], [0.87, 9.965, 7.97], [9.397, 2.346, 5.024], [10.078, 7.352, 12.708], [0.25, 1.383, 9.991], [4.699, 8.564, 6.243], [6.522, 0.114, 8.884], [9.644, 3.925, 5.426], [10.428, 0.563, 8.645], [2.92, 2.638, 10.28], [9.087, 10.189, 8.861], [4.219, 6.012, 6.562], [7.773, 5.666, 7.657], [6.551, 6.678, 5.637], [9.623, 2.517, 10.423], [5.563, 5.963, 12.446], [10.11, 3.817, 9.574], [0.819, 9.331, 6.47], [4.312, 7.826, 13.796], [2.749, 7.837, 7.985], [1.814, 3.294, 5.904], [8.065, 7.779, 9.537], [3.9, 2.735, 12.963], [2.261, 0.755, 12.158], [8.526, 3.643, 14.308], [4.077, 6.617, 12.798], [6.019, 4.172, 6.292], [0.948, 5.666, 8.243], [7.614, 8.34, 11.044], [6.039, 8.388, 11.249], [9.992, 1.498, 7.391], [0.648, 6.434, 11.874], [1.41, 1.772, 5.494], [3.56, 4.04, 9.754], [2.364, 9.515, 6.019], [7.235, 5.285, 6.147], [0.078, 8.836, 13.114], [9.423, 2.654, 12.015], [1.114, 7.585, 9.743], [7.907, 0.318, 9.732], [8.068, 2.949, 12.93], [4.112, 3.984, 8.21], [5.928, 7.349, 8.157], [10.37, 1.303, 5.81], [6.87, 5.63, 10.09], [7.973, 9.987, 11.123], [1.483, 3.366, 7.502], [8.577, 7.477, 12.043], [4.683, 0.448, 10.805], [8.185, 1.911, 9.903], [2.507, 5.23, 10.132], [8.346, 4.826, 5.031], [2.061, 4.262, 19.209], [3.482, 5.976, 21.985], [10.481, 0.726, 21.982], [8.752, 2.294, 19.955], [6.98, 8.504, 21.794], [5.261, 1.894, 20.186], [2.298, 3.564, 15.102], [3.523, 8.474, 19.486], [6.124, 4.749, 16.03], [1.7, 1.988, 20.203], [10.214, 5.153, 19.208], [10.482, 4.502, 23.37], [0.117, 7.523, 18.072], [8.73, 3.209, 23.742], [7.469, 4.961, 18.914], [1.731, 1.839, 22.264], [7.288, 10.288, 18.621], [5.23, 8.461, 23.75], [3.482, 4.501, 23.367], [8.648, 1.575, 16.199], [5.233, 1.838, 22.264], [1.711, 7.24, 20.159], [0.044, 2.393, 17.9], [5.07, 9.724, 19.614], [3.48, 3.25, 21.781], [8.692, 1.14, 18.121], [1.912, 9.686, 19.498], [1.735, 5.649, 23.801], [3.481, 0.723, 21.978], [8.731, 7.094, 22.282], [1.73, 3.208, 23.735], [6.797, 2.273, 18.003], [1.573, 5.993, 18.393], [8.732, 10.905, 23.798], [10.482, 5.978, 21.989], [6.794, 8.631, 19.702], [10.48, 9.758, 23.377], [10.552, 7.222, 15.829], [5.377, 7.417, 16.146], [5.231, 3.208, 23.736], [10.474, 3.254, 21.783], [8.747, 6.359, 18.386], [5.232, 5.648, 23.8], [0.179, 8.732, 19.696], [10.472, 8.505, 21.795], [8.728, 8.462, 23.756], [9.324, 8.737, 15.913], [6.98, 3.252, 21.782], [7.078, 7.471, 18.159], [8.731, 1.842, 22.267], [6.724, 3.334, 19.671], [5.233, 7.09, 22.278], [6.983, 4.501, 23.37], [10.083, 10.286, 18.597], [5.227, 7.276, 20.142], [3.607, 1.794, 18.024], [5.295, 0.58, 18.0], [3.481, 9.757, 23.373], [6.983, 5.977, 21.986], [1.732, 10.904, 23.795], [0.189, 3.287, 19.664], [5.23, 10.904, 23.796], [1.728, 8.462, 23.748], [8.733, 5.65, 23.802], [3.786, 8.487, 15.828], [3.521, 2.925, 19.649], [6.981, 9.756, 23.376], [4.945, 4.284, 19.32], [1.731, 7.091, 22.278], [6.982, 0.724, 21.982], [3.479, 8.502, 21.793], [8.782, 7.687, 20.11], [7.135, 6.686, 14.83], [0.998, 5.498, 16.593], [1.724, 10.163, 13.955], [8.871, 6.077, 16.475], [7.25, 1.616, 13.399], [0.099, 3.342, 15.589], [5.421, 10.064, 13.016], [5.817, 0.656, 16.16], [7.11, 8.977, 14.01], [3.742, 10.105, 14.711], [3.69, 9.625, 17.525], [3.267, 5.378, 13.469], [0.906, 0.888, 15.64], [6.692, 2.644, 15.64], [1.685, 0.595, 17.678], [7.14, 3.948, 12.053], [1.826, 8.153, 15.5], [5.45, 5.914, 17.81], [3.306, 6.997, 18.011], [8.81, 10.288, 14.503]]}, "run_times": ["melt and quench of 2 cells with the learned potential PET-MAD, 64 runs (164 atoms): 2,066 to 4,894 s each on 4 vCPUs (AMD EPYC, Intel Xeon).", "r²SCAN relaxation in VASP, 127 runs (164 atoms): 2,316 to 6,812 s each on 16 vCPUs (AMD EPYC, Intel Xeon).", "HSE06 single point in VASP, 4 runs (164 atoms): 1,960 to 2,099 s each on 16 vCPUs (AMD EPYC)."]}